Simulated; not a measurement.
{"formula": "C4H4O2N2", "space_group": "P-1", "property": "pair of antisites", "of": {"defect": "N and O on each other's sites", "charge": 0}, "method": {"name": "r²SCAN+rVV10 supercell, relaxed in a fixed cell", "program": "dft", "known_error": "It wasn't checked against measurement; in our tests larger cells changed it by up to 0.52 eV, and may change it by more where the two atoms aren't neighbours or leave their sites."}, "notes": ["Two nearby atoms of unlike elements, from among N and O, were exchanged in a supercell of 96 atoms that repeats every 9.7 Å, and all atoms were relaxed in the fixed cell.", "Only the neutral defect was calculated, though in a crystal with a gap a charged one may cost less.", "An element's sites are numbered in the order in which the structure lists them.", "The remaining notes are on the crystal's structure and ground state.", "In a crystal of molecules, the gap in r²SCAN+rVV10 was typically 35 to 45% narrower than by G₀W₀ in our tests."], "values": {"energy_to_exchange_two_nearby_atoms_eV": 1.94}, "structure": {"cell": {"a": 5.61, "b": 5.75, "c": 7.016, "alpha": 82.26, "beta": 81.29, "gamma": 73.69}, "sites": [["C", "2i", 0.1032, 0.1553, 0.1499], ["C", "2i", 0.1396, 0.7495, 0.3068], ["C", "2i", 0.1552, 0.7885, 0.7764], ["C", "2i", 0.248, 0.9272, 0.1906], ["H", "2i", 0.1768, 0.2969, 0.0644], ["H", "2i", 0.1892, 0.2909, 0.5417], ["H", "2i", 0.4463, 0.8739, 0.1421], ["H", "2i", 0.4714, 0.5399, 0.7458], ["O", "2i", 0.2583, 0.5324, 0.354], ["O", "2i", 0.2955, 0.5648, 0.8187], ["N", "2i", 0.1075, 0.171, 0.6317], ["N", "2i", 0.2588, 0.9468, 0.6689]], "relaxed_in": "r²SCAN+rVV10", "starting_structure": "a measured one from the Crystallography Open Database"}, "ground_state": {"method": "r²SCAN+rVV10", "program": "dft", "energy_above_hull_meV_per_atom": 251, "magnetic_order": "none"}, "notes_on_the_results": {"notes": ["The cheapest pair is N2–O2 (2.27 Å), whose exchange takes 1.94 eV.", "The mean distance to the atoms that were nearest to each site goes from 1.33 to 1.39 Å with O on N2's site (1 C and 1 N) and from 1.02 to 1.03 Å with N on O2's site (1 H).", "The crystal's gap in r²SCAN+rVV10 is 2.50 eV, and the swap leaves no level deep in it, and no free electrons or holes.", "A learned potential (PET-OMat) gave DFT its first guesses, and found no other low minimum by pushing the atoms around this pair, leaving aside any in which it goes back. Also relaxed: N2–O1 (3.77 Å), 0.03 eV higher; N2–O1 (3.28 Å), 0.19 eV higher; N2–O1 (3.54 Å), 0.53 eV higher; N2–O1 (3.46 Å), 0.90 eV higher. Further pairs were relaxed only with that potential, which puts N1–O1 (2.27 Å), N1–O2 (3.24 Å) and N1–O2 (3.48 Å) higher, though it can misrank them. The relaxation kept any symmetry that the pair has, which may be all that stops its atoms from going back.", "The remaining notes are on the crystal's structure and ground state.", "Its volume ends 7% smaller than in the measured structure from which it began. The calculation leaves out thermal and zero-point expansion.", "Another structure of this formula, a measured one (COD 2233232) in space group Pna2_1, made of separate C₄H₄O₂N₂ molecules whose atoms are bonded differently, lies 103 meV per atom below the crystal."]}, "run_times": {"this_property": ["The learned potential PET-OMat, relaxations of a supercell with an antisite pair (96 atoms, 8 defect positions): 3.2 min on 16 vCPUs (Intel Xeon).", "r²SCAN+rVV10 relaxation in a fixed cell, 6 runs (96 atoms, 8 k-points): from 18 s (10 steps) to 1.8 min (15 steps) on 16 vCPUs, summing to 4.2 min.", "r²SCAN+rVV10 single point, 14 runs: from 8 s (24 atoms, 108 k-points) to 47 s (96 atoms, 8 k-points, spin-polarised) on 16 vCPUs, summing to 5.4 min.", "r²SCAN+rVV10 single point (24 atoms, 32 k-points): 5 s on 4 vCPUs (AMD EPYC).", "Together these used 3.4 vCPU-hours.", "Its runs, timed or not, include those on the perfect crystal."]}}